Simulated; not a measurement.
{"molecule": "Ge(O)Me2", "what": "The cross section and rate for the ionisation of dimethyloxogermanium by electrons, with its polarisability, in the gas", "formula": "C2H6GeO", "ligands": {"Me": "methyl"}, "about": "Each species is calculated as one molecule in vacuum, in its lowest form found. Molecules are chosen to fill series, and some have never been made.", "series": ["The ions of M(O)Me2, in the gas", "The ions of Ge(O)X2, in the gas", "The ions of Ge(O)Meₙ, in the gas"], "method": {"structure": "The lowest form found of the neutral, a singlet, from starts that the learned potential OrbMol-v2 proposed. It was relaxed in ωB97X-D3(BJ), in PySCF.", "cross_section": "The binary-encounter-Bethe (BEB) model of Kim and Rudd (Phys. Rev. A 50, 3954), a formula with no fitted constant, on the binding and kinetic energies of Hartree–Fock orbitals from PySCF 2.15.1. Those are in def2-TZVP. The level with the largest share (92%) of the orbital that ωB97X-D3(BJ)'s ion lacks is moved to ωB97M-V's vertical ionisation energy, as is any that lies above that, and the others keep Hartree–Fock's energies, which are often too deep. The rates depend strongly on those levels, so they're rougher than the peak. It's the total over all the ions that a collision gives, but leaves out excitation followed by autoionisation. Orbitals of like energies are listed together. Atoms beyond Ne have that basis uncontracted, and SBKJC core potentials, after Huo and Kim (Chem. Phys. Lett. 319, 576). Ionisation from those cores is left out.", "on_G₀W₀'s_levels": "The same sum, on ωB97X-D3(BJ)'s orbitals in that basis, with their binding energies from PySCF's G₀W₀ (density-fitted, by analytic continuation), and with no level moved. Each estimates a band of the photoelectron spectrum, without spin–orbit coupling, though beyond about 20 eV a real band often breaks up into satellites. Levels that DFT puts deeper than 40 eV only keep DFT's energies, and are marked so. A level's make-up is Löwdin's, in the free atoms' orbitals.", "dipole_and_polarisability": "ωB97M-V without its VV10 term, in PySCF, with all electrons in x2c-TZVPPall and diffuse functions. The polarisability is the electronic part alone, from the dipole in small static fields."}, "checks_against_measurements": ["On 13 measured peak cross sections of main-group molecules (etchants, CO2 and halides of Si, Ga, Ge and Sn), BEB on Hartree–Fock's levels is off by a mean of 1.54 Å² (20.6%), and it misses the limits that were set beforehand (20% in values, 50% in their differences, and 85% of those with the right sign). Its mean signed error is -9.8%, and its largest is 3.71 Å². Its differences between related molecules are 38% off, and 10 of the 11 that are clearly not zero have the right sign. On those 13, BEB on G₀W₀'s levels is off by 22.7%, and misses the limits too. On 7 more (alcohols, oxides of nitrogen and C2H2), which are too few to judge, the two are off by 12.5% and 20.6%, or 16.1% and 19.5% with a rough value for SiMe4.", "The rates, and the cross sections away from the peak, aren't checked.", "On 240 measured photoelectron bands up to 20 eV, of 50 small closed-shell molecules with no metal (matched in order), G₀W₀ is off by a mean of 0.24 eV (1.6%) and at most 1.0 eV, which passes the limit of 3% that was set beforehand. On 58 measured first bands of closed shells, many with heavy atoms, G₀W₀ is off by a mean of 0.15 eV (1.3%) and at most 0.5 eV, which passes the limit of 3% that was set beforehand. Radicals' aren't checked.", "On 16 measured polarisabilities (of hydrides, halides, three metallocenes and OsO4), ωB97M-V is off by a mean of 0.31 Å³ (3.6%), which passes the limit of 6% that was set beforehand, as do its trends. It had no case like this one, so this counts as unchecked."], "vertical_ionisation_energy_eV": {"ωB97M-V": 9.1, "PBE0-D3(BJ)": 8.97, "r²SCAN-D4": 8.97, "B2GP-PLYP-D3(BJ)": 9.29, "CCSD(T)": 9.32}, "Hartree–Fock_orbitals_[binding_eV,kinetic_eV,electrons]": [[10.7, 50.6, 2, "moved to the ionisation energy"], [11.0, 47.8, 2], [12.4, 49.0, 2], [13.0, 33.5, 2], [15.8, 26.2, 4], [16.2, 25.3, 4], [17.5, 25.9, 2], [26.1, 33.3, 2], [26.8, 31.4, 2], [32.3, 71.0, 2], [306.0, 435.9, 4], [557.4, 794.7, 2]], "BEB_cross_section_Å²": {"10 eV": 0.109, "12 eV": 0.445, "15 eV": 1.33, "20 eV": 3.51, "30 eV": 6.88, "50 eV": 9.76, "70 eV": 10.4, "100 eV": 10.2, "200 eV": 8.14, "500 eV": 4.79, "1000 eV": 2.9}, "its_peak": {"eV": 76, "Å²": 10.4}, "BEB_rate_coefficient_for_Maxwellian_electrons_m³_per_s": {"kT = 2 eV": {"value": 2.5e-16, "with_the_methods'_highest_and_lowest_ionisation_energies": [2.3e-16, 2.6e-16]}, "kT = 3 eV": {"value": 2e-15, "with_the_methods'_highest_and_lowest_ionisation_energies": [1.9e-15, 2e-15]}, "kT = 5 eV": {"value": 1.3e-14, "with_the_methods'_highest_and_lowest_ionisation_energies": [1.3e-14, 1.3e-14]}, "kT = 10 eV": {"value": 6.9e-14, "with_the_methods'_highest_and_lowest_ionisation_energies": [6.8e-14, 7e-14]}}, "on_G₀W₀'s_levels": {"G₀W₀_levels_[binding_eV,kinetic_eV,electrons,make-up]": [[9.4, 55.4, 2, "78% O 2p"], [10.2, 48.4, 2, "78% O 2p"], [11.3, 52.1, 2, "68% O 2p"], [12.2, 30.3, 2, "55% C 2p, 21% Ge 4p"], [15.0, 26.6, 4, "59% C 2p, 36% H 1s"], [15.3, 25.6, 4, "58% C 2p, 34% H 1s"], [16.2, 26.2, 2, "43% C 2p, 28% Ge 4s"], [23.1, 34.2, 2, "52% C 2s, 38% H 1s"], [23.6, 32.7, 2, "49% C 2s, 34% H 1s"], [27.2, 70.1, 2, "74% O 2s"], [280.0, 435.5, 4, "99% C 1s", "DFT's"], [521.1, 793.9, 2, "100% O 1s", "DFT's"]], "BEB_cross_section_Å²": {"10 eV": 0.0579, "12 eV": 0.499, "15 eV": 1.56, "20 eV": 4.17, "30 eV": 7.87, "50 eV": 10.9, "70 eV": 11.5, "100 eV": 11.2, "200 eV": 8.84, "500 eV": 5.17, "1000 eV": 3.13}, "its_peak": {"eV": 74, "Å²": 11.5}, "BEB_rate_coefficient_for_Maxwellian_electrons_m³_per_s": {"kT = 2 eV": 2.8e-16, "kT = 3 eV": 2.3e-15, "kT = 5 eV": 1.5e-14, "kT = 10 eV": 7.9e-14}, "agreement": "Its first level, at 9.44 eV, is 4% above ωB97M-V's vertical ionisation energy. Its peak is 10% above that on Hartree–Fock's levels, and its rate at kT = 3 eV is 17% above theirs."}, "in_ωB97M-V": {"dipole_moment_D": 5.17, "mean_polarisability_Å³": 8.79}, "atoms_in_ωB97X-D3(BJ)_Å": "Ge 0.000 0.000 0.000; O -0.434 -0.922 -1.280; C 1.382 -0.510 1.265; H 2.163 0.254 1.293; H 0.955 -0.592 2.268; H 1.814 -1.466 0.972; C -0.820 1.713 0.405; H -0.058 2.496 0.424; H -1.290 1.676 1.390; H -1.569 1.949 -0.350", "run_times": ["ωB97X-D3(BJ) relaxations of a neutral species, with its vibrations, and its single points in four functionals and with spin–orbit coupling, and its ions at that structure, its Hartree–Fock orbitals and its dipole in small fields, in PySCF (10 atoms): 407 s on 4 vCPUs (AMD EPYC).", "ωB97X-D3(BJ) single points of a neutral and its cation, with the neutral's Hartree–Fock orbitals and G0W0 levels, in PySCF (10 atoms): 48 s on 4 vCPUs (Intel Xeon)."]}